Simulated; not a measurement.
{"formula": "BaS", "space_group": "Fm-3m", "property": "point defect", "of": {"defect": "O on S's site"}, "method": {"name": "r²SCAN+rVV10 supercell at one k-point, searched from several starting structures in PBEsol, corrected for its size, and set against HSE06's band edges", "program": "VASP 6.6.1, with our DFT code for the band edges and the permittivity, and pydefect 0.10.1 for the correction", "known_error": "This sort of defect wasn't checked systematically, but donors' levels deeper than 0.1 eV were 0.4 eV from measured ones on average, and anion vacancies' 0.6 eV, and localised holes were up to 0.8 eV too deep; formation energies were 0.5 eV off for Schottky and Frenkel pairs, nearly all in halides, and a like calculation of neutral oxygen vacancies was 0.8 eV off."}, "notes": ["Charges from +4 to −2 were calculated, in a supercell of 54 atoms whose images lie 13.6 Å apart. There, at one mean-value k-point, away from Γ, VASP relaxed 23 defect structures with PBEsol, and then, with r²SCAN+rVV10, the best at each charge that the defect held. A relaxation stops, often at its first step in the second functional, once it is predicted to gain under 4 meV more in the first or 8 meV in the second, and that gain is counted. One that runs out of steps may have up to 50 meV left. The size correction (after Kumagai and Oba) uses a static permittivity of 12.7.", "O₂ is taken as no richer than at 1000 K and 1 bar, and all else is at 0 K.", "The remaining notes are on the crystal's structure and ground state.", "The gap in r²SCAN+rVV10 is typically 20 to 30% too narrow, by our tests."], "structure": {"cell": {"a": 6.392}, "sites": [["Ba", "4a", 0, 0, 0], ["S", "4b", 0.5, 0.5, 0.5]], "relaxed_in": "r²SCAN+rVV10", "starting_structure": "a measured one from the Crystallography Open Database"}, "values": {"host_band_gap_eV": 3.12, "stable_charges": [2, 1, 0], "transition_levels": [{"charges": "+2/+1", "above_valence_band_eV": 0.31, "below_conduction_band_eV": 2.81}, {"charges": "+1/0", "above_valence_band_eV": 0.44, "below_conduction_band_eV": 2.68, "kind": "hole localised at the defect"}], "formation_energy_with_fermi_level_at_valence_band_top_eV": {"+2": 0.14, "+1": 0.45, "0": 0.89}, "formation_energy_with_fermi_level_in_mid_gap_eV": 0.89, "growth_for_these_energies": {"favours_the_defect": "most", "chemical_potentials_from_elements_at_0_K_eV": {"O": -5.66, "S": -4.9}, "in_equilibrium_with": ["solid BaO from the Materials Project"]}, "unpaired_electrons": {"+2": 0, "+1": 1, "0": 0}, "capture_of_a_carrier": {"charge_before": 1, "captures": "electron", "zero_phonon_line_eV": 2.68, "relaxation_energy_eV": 0.66, "mean_phonon_energy_meV": 18, "huang_rhys_factor": 37.0, "classical_barrier_to_nonradiative_capture_eV": 1.56, "emission_peak_if_radiative_eV": 2.02, "emission_width_at_300_K_eV": 0.44}}, "ground_state": {"method": "r²SCAN+rVV10", "program": "our DFT code", "energy_above_hull_meV_per_atom": 0, "magnetic_order": "none"}, "notes_on_the_results": {"notes": ["Aligned by the mean electrostatic potential, HSE06's valence-band top lies 0.40 eV below r²SCAN+rVV10's, and its conduction-band bottom 0.31 eV above r²SCAN+rVV10's, whose gap is 2.41 eV with the supercell's settings. Unless it is said below, a deep level stays put while those edges move, so its depth changes by that edge's shift.", "At the level (+1/0) the hole is localised on a single O (one with 6 Ba neighbours). Its energy is taken from the orbital that it empties, in the distorted cell with that orbital filled, since r²SCAN would spread it out, and moves with the valence-band top from r²SCAN to HSE06.", "At a charge of 0, it has 3 Ba at 2.67 Å, where S had 6 Ba at 3.20 Å (of which 3 Ba are now 3.45 to 3.49 Å away), and lies 0.5 Å off the site. At a charge of +2, it has 1 S at 1.69 Å and 2 Ba at 2.53 Å, where S had 6 Ba at 3.20 Å (of which 4 Ba are now 4.32 to 5.71 Å away), and lies 2.8 Å off the site. At a charge of +1 the defect has the localised hole. 85% of its orbital is on one O. The O's 6 bonds to Ba, of 2.66 to 3.49 Å, change by between −0.21 and +0.44 Å. The O moves 0.35 Å relative to those neighbours.", "At a charge of +1 the defect can capture an electron from the conduction-band bottom, which frees 2.68 eV. The atoms then move, by 4.8 amu^½ Å in mass-weighted distance, and give 0.66 eV to phonons, so the emission peaks at 2.02 eV. Of that relaxation, 0.25 eV is the correction for the cell's size, mostly for the ions' polarisation beyond it. The motion and its forces are only those within the cell. By the forces that set off that motion, the phonons' mean energy is 18 meV, and so the Huang–Rhys factor is 37. That makes the band 0.25 eV wide at half its height in the cold, and 0.44 eV at 300 K. The two states' parabolas cross 1.6 eV up, which is the classical barrier to capture without light. Any error in HSE06's gap passes into these energies. Stiff modes rule the phonons' mean energy, so the Huang–Rhys factor is a lower bound. In our tests in GaN, this method's emission peaks were 0.15 to 0.9 eV too low.", "The charge +1 is stable by only 0.06 eV, which is within this method's error, so it may not be stable at all. At a charge of +2 it has moved so far that it is really an interstitial beside a vacancy. An electron that might trap itself beside it wasn't sought. Only the nearest neighbours are listed, so longer bonds may be left out. HSE06 often makes so wide a gap too narrow, by a few tenths of an eV or, in the widest, by over 2 eV, so levels may lie further from one edge or both than is given, and one just inside the true gap may be missed. The edges' error also passes into the formation energies of charged states, and of those with a shallow or localised carrier."]}, "run_times": {"this_property": ["Our DFT code, r²SCAN single point, 2 runs (2 atoms): 4 s (5×5×5 k-mesh) and 4 s (8×8×8 k-mesh) on 4 vCPUs (AMD EPYC).", "Our DFT code, r²SCAN single point with band energies, 3 runs (2 atoms, 5×5×5 k-mesh): from 3 s (bands at 6 k-points) to 5 s (bands at 47 k-points) on 4 vCPUs (AMD EPYC), summing to 12 s.", "Our DFT code, HSE06 single point with band energies (2 atoms, 5×5×5 k-mesh, bands at 2 k-points): 10 s on 16 vCPUs (Intel Xeon).", "Our DFT code, r²SCAN single point with band energies (2 atoms, 7×7×7 k-mesh, bands at 4 k-points): 4 s on 4 vCPUs (Intel Xeon).", "Our DFT code, r²SCAN DFPT Γ-point phonons, permittivity and Born charges with their ground state (2 atoms, 6×6×6 k-mesh, further k-points of its own for the field's response): 11 s on 4 vCPUs (Intel Xeon).", "pydefect, finite-size charge corrections, 28 runs: 1 to 5 s each on 4 vCPUs, summing to 63 s.", "Its runs, timed or not, include those on the perfect crystal, and any on an element, but not those behind its hull of competing phases."]}}